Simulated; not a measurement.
{"fragment": "CH2C(C)C(CHC)CHCHCC", "formula": "C10H5", "face": "Ru(10-11)", "about": "Part of a network of reactions for the thermal atomic layer deposition of Ru on itself. The slab was cut from the crystal at rev-vdW-DF2's lattice (a = 2.711, c = 4.276 Å), and is 6.5 Å thick, with its lowest 50% of atoms held. In rev-vdW-DF2 its surface energy is 10% above that of the lowest face that was tried, (0001). In rev-vdW-DF2's tests of this slab with Cl, CO and an adatom, a finer k-mesh than the energies' moved an energy of adsorption by up to 0.02 eV (1.0%), a wider cell (where the site was the same) by 0.008 eV (0.4%), and more held layers by 0.09 eV (4.8%), where the percentages are of those energies' mean size.", "method": "Plane-wave PAW DFT. rev-vdW-DF2 made the structures and vibrations, from starts that learned potentials proposed, and r²SCAN+rVV10, optB88-vdW and RPBE are single points on those structures. optB88-vdW is close kin to rev-vdW-DF2, so their agreement shows little, and RPBE has no dispersion, so it binds large fragments too weakly. A star marks what is adsorbed. Each fragment is alone in its cell on a clean face, where a film that grows is crowded and rough. Energies are electronic, with no zero-point energy unless they say so. The slab is Ru96, with its lowest 48 atoms held, in a cell of 1.59 nm² by 25 Å, with a dipole correction. Its k-mesh is 2×2 shifted for structures and 2×2 shifted for energies, which are extrapolated from a Gaussian smearing of 0.2 eV. Each energy had a search for lower electronic states. rev-vdW-DF2's also tested for a magnet, and the other methods have spin only where it found one. Free molecules and solids were relaxed in rev-vdW-DF2 too, in cells and meshes of their own, and each method has one cutoff for them and the slab. Atoms count as bonded within 1.22 times the sum of their covalent radii plus 0.1 Å, and hollows of different stacking aren't told apart. Wavenumbers are with the slab held still, so by the reduced mass the stretch of a bond to one of its atoms is too low, by up to about half where that atom is much the lighter.", "search": "The learned potential PET-MAD relaxed 112 starts, which were made by docking it at random sites. It then tried 96 changes to the lowest. Another learned potential relaxed 144 more starts. DFT relaxed 4 of the proposed structures.", "known_errors": ["Against 9 binding energies of H, O and small molecules on Ru, Rh and Ir, derived from measurements, the mean absolute error was 0.33 eV (29% of the mean size) in rev-vdW-DF2, 0.49 (43%) in r²SCAN+rVV10, 0.33 (29%) in optB88-vdW and 0.29 (25%) in RPBE. In rev-vdW-DF2, all of them were too strong. RPBE's error is mostly that of NH₃ and two alkanes, which it binds too weakly or not at all. In rev-vdW-DF2, 7 differences between them of over 0.2 eV (0.61 on average) were 25% off, and 100% had the right sign. So rev-vdW-DF2 missed our pass mark (0.2 eV and 25%, with differences under 50% off and 85% right in sign). Trends between faces are barely tested. No measured case had a halogen, a precursor or a large ligand, or was on Mo or a compound.", "A random 75 early fragments were searched again, about three times as hard and from another seed. In rev-vdW-DF2 that found a state over 0.1 eV lower (3% of a mean formation energy) in 6 of them, by at most 0.8 eV. The larger ones among them had had about 50 to 65 starts on PET-MAD, where later ones have 112."], "first_starts_that_became_something_else_on_PET-MAD": {"CH2CCC(CHC)CHCHCC*": 3, "cyclo[C(C(C)(CH2))(CHCHCC)CCH]*": 3, "cyclo[C(C)CC(CH2)C(CHC)CHCH]*": 2, "CH2C(C)C(CHC)CCHCC* + H*": 1, "others": 11}, "formation_energy_eV": {"reaction": "10 CH4(g) → CH2C(C)C(CHC)CHCHCC* + 17.5 H2(g)", "rev-vdW-DF2": 9.01, "r²SCAN+rVV10": 10.13, "optB88-vdW": 9.36, "RPBE": 12.52, "range": "3.51 eV, 34% of their mean size (1.12 eV without RPBE)", "signs": "agree"}, "in_rev-vdW-DF2": {"bonded": "C to 4 Ru (×3); C to 2 Ru (×2); C to 1 Ru (×3)", "bonds_to_the_slab_Å": {"C1–Ru(s)": [2.04, 2.05, 2.24, 2.25], "C2–Ru(s)": [2.18, 2.21], "C7–Ru(s)": [2.27], "C8–Ru(s)": [2.3], "C10–Ru(s)": [2.03, 2.06, 2.26, 2.35], "C11–Ru(s)": [2.42, 2.44], "C12–Ru(s)": [1.99, 2.03, 2.33, 2.41], "C13–Ru(s)": [2.19]}, "own_bonds_Å": {"C1–C2": 1.37, "C2–C3": 1.44, "C3–C5": 1.34, "C5–C7": 1.48, "C7–C8": 1.44, "C8–C10": 1.42, "C7–C11": 1.46, "C11–C12": 1.43, "C11–C13": 1.45}, "bader_charge_e": -1.89, "bader_charges_e": {"C1": -0.52, "C2": -0.28, "C3": 0.03, "C5": -0.01, "C7": -0.08, "C8": -0.08, "C10": -0.51, "C11": -0.04, "C12": -0.49, "C13": -0.15}, "work_function_eV": {"clean": 5.2, "with_it": 4.59}, "d_band_centre_of_the_bonded_atoms_when_clean_eV": -1.38, "largest_move_of_a_slab_atom_Å": 0.17, "wavenumbers_cm-1": "108 172 192 216 229 238 252 302 313 337 358 391 406 425 455 497 547 570 593 636 651 716 735 778 836 882 928 956 1008 1098 1153 1187 1196 1282 1298 1329 1384 1402 1450 1591 2951 3020 3038 3069 3105", "poses_and_their_eV_above_it_on_the_structures_mesh": [["C to 4 Ru (×3); C to 2 Ru (×2); C to 1 Ru (×3)", 0.0], ["C to 4 Ru; C to 2 Ru (×2); C to 1 Ru (×3); C to 3 Ru (×2)", 0.0], ["C to 3 Ru (×3); C to 1 Ru (×6); C to 4 Ru", 0.1], ["C to 4 Ru (×3); C to 2 Ru (×2); C to 1 Ru (×3)", 0.21]], "structure_Å": "C1 0.00 0.00 0.84; C2 0.91 -0.79 1.50; C3 1.15 -1.02 2.90; H4 0.51 -0.46 3.60; C5 2.07 -1.88 3.36; H6 2.19 -2.06 4.43; C7 2.93 -2.61 2.41; C8 4.16 -1.97 2.03; H9 4.37 -1.03 2.57; C10 4.99 -2.36 0.95; C11 2.53 -3.95 1.98; C12 3.28 -4.60 0.95; C13 1.24 -4.54 2.30; H14 0.54 -3.94 2.88; H15 1.25 -5.60 2.53; Ru(s) 1.98 0.09 -0.22; Ru(s) 0.27 -1.97 -0.21; Ru(s) -1.85 -0.30 0.02; Ru(s) -0.05 1.87 0.02; Ru(s) 2.88 -2.36 0.16; Ru(s) 6.62 -2.01 -0.21; Ru(s) 4.89 -4.08 -0.17; Ru(s) 4.62 -0.24 0.02; Ru(s) 1.10 -4.53 0.11; Ru(s) 3.18 -6.19 -0.24"}, "run_times": ["a search for a fragment's poses with the learned potential PET-MAD (111 atoms): 944 s on 16 vCPUs (Intel Xeon).", "relaxations with a learned potential, and not DFT (111 atoms): 25 s on one shared H100.", "rev-vdW-DF2 relaxation of a slab, 5 runs (96 to 111 atoms): 107 to 464 s each on 16 vCPUs (AMD EPYC, Intel Xeon).", "rev-vdW-DF2 single point on a slab, with a search for lower electronic states, 4 runs (96 to 111 atoms): 45 to 611 s each on 16 vCPUs (AMD EPYC, Intel Xeon).", "r²SCAN+rVV10 single point on a slab, with a search for lower electronic states, 2 runs (96 to 111 atoms): 346 to 422 s each on 16 vCPUs (Intel Xeon).", "optB88-vdW single point on a slab, with a search for lower electronic states, 2 runs (96 to 111 atoms): 58 to 95 s each on 16 vCPUs (AMD EPYC, Intel Xeon).", "RPBE single point on a slab, with a search for lower electronic states, 2 runs (96 to 111 atoms): 39 to 111 s each on 16 vCPUs (AMD EPYC, Intel Xeon).", "rev-vdW-DF2 force constants of an adsorbate by finite differences in the DFT code, 3 runs (111 atoms): 1,053 to 5,798 s each on 16 vCPUs (AMD EPYC, Intel Xeon)."]}